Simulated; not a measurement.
{"formula": "InGa2AlO6", "space_group": "C2/c", "property": "band gap", "method": {"name": "HSE06, without phonons or spin–orbit coupling, but for the values that name the coupling", "program": "dft", "known_error": "In our tests on 31 oxides and halides of Zn, Cd, Ga, In, Ge, Sn or Sb, HSE06's gap was nearly always narrower than the measured one, by 0.55 eV on average."}, "notes": ["HSE06's band edges were sought on its k-mesh, at points where the ground state's bands lie at or near their edges, and where its own levels pointed to a narrower gap. So a place that symmetry doesn't fix is usually taken from those bands, and is only rough.", "Coordinates of k are in the reciprocal axes of the conventional cell."], "structure": {"cell": {"a": 9.428, "b": 8.991, "c": 5.25, "beta": 98.16}, "sites": [["In", "4e", 0, 0.0942, 0.25], ["Ga", "8f", 0.1839, 0.4078, 0.2956], ["Al", "4e", 0, 0.7224, 0.25], ["O", "8f", 0.1054, 0.2638, 0.0769], ["O", "8f", 0.1162, 0.102, 0.6391], ["O", "8f", 0.1315, 0.4135, 0.6269]], "relaxed_in": "r²SCAN", "starting_structure": "a calculated one from the Alexandria database"}, "values": {"band_gap_eV": 3.84, "gap_type": "indirect", "valence_top_at": "near k = (0, 0.75, 0)", "conduction_bottom_at": "Γ", "least_direct_gap_eV": 3.89, "least_direct_gap_at": "Γ", "band_gap_with_spin_orbit_eV": 3.84}, "ground_state": {"method": "r²SCAN", "program": "dft", "energy_above_hull_meV_per_atom": 38, "band_gap_eV": 2.75, "magnetic_order": "none"}, "notes_on_the_results": {"notes": ["Spin–orbit coupling doesn't change the gap in r²SCAN on this structure, and so is taken not to change HSE06's."]}, "run_times": {"this_property": ["HSE06 single point with band energies (20 atoms, 54 k-points, bands at 1 k-point): 28 s on 16 vCPUs (AMD EPYC).", "r²SCAN+SOC single point with band energies (20 atoms, 48 k-points, with a search for the band edges over many further k-points): 10 s on 16 vCPUs (AMD EPYC).", "Together these used 10 vCPU-minutes.", "Of these, the runs added for a study of the band edges with spin–orbit coupling (methods run: r²SCAN+SOC) used 2.7 vCPU-minutes.", "A calculation may also rest on runs that weren't added for it."]}}